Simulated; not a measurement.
{"formula": "CuRuO(AsO4)", "space_group": "P-1", "property": "a calculation that gave no result", "of": {"calculation": "magnetocrystalline anisotropy", "settings": {"functional": "r2SCAN", "self-consistent": false}}, "method": {"name": "magnetocrystalline anisotropy, for the crystal as relaxed in r²SCAN", "program": "dft"}, "notes": ["The remaining notes are on the crystal's structure and ground state.", "r²SCAN binds monovalent Cu in oxides too weakly against divalent Cu and the metal, by about 0.1 eV for each Cu atom in our test against measurement. So it makes Cu₂O unstable against CuO and Cu, though the real one is stable.", "r²SCAN can choose the wrong magnetic order, or give one to a crystal that really has none."], "caution": "The crystal's structure or ground state is in some doubt; see the notes after the results.", "structure": {"cell": {"a": 5.195, "b": 5.439, "c": 7.143, "alpha": 104.19, "beta": 101.62, "gamma": 107.4}, "sites": [["Cu", "2i", 0.3447, 0.7362, 0.2721], ["Ru", "1a", 0, 0, 0], ["Ru", "1b", 0, 0, 0.5], ["As", "2i", 0.3108, 0.6695, 0.7647], ["O", "2i", 0.0055, 0.6281, 0.8313], ["O", "2i", 0.098, 0.9292, 0.2497], ["O", "2i", 0.3247, 0.8761, 0.6168], ["O", "2i", 0.326, 0.3715, 0.626], ["O", "2i", 0.4134, 0.2158, 0.026]], "relaxed_in": "r²SCAN", "starting_structure": "a calculated one from the Alexandria database"}, "ground_state": {"method": "r²SCAN", "program": "dft", "energy_above_hull_meV_per_atom": 52, "magnetic_order": "ferrimagnetic"}, "notes_on_the_results": {"notes": ["The anisotropy is not settled, since second variation couldn't be solved, and self-consistent runs alone aren't made for an order of so low a symmetry. The finest k-mesh has 120 points, with a smearing of 0.05 eV.", "The remaining notes are on the crystal's structure and ground state.", "The crystal's relaxation moved far from the starting structure.", "The crystal's relaxation began in space group C2/c with 16 atoms in the primitive cell, and didn't keep that symmetry.", "Its opposed Cu and Ru moments are equal, as in an antiferromagnet, and it counts as ferrimagnetic only because no symmetry relates their sites.", "Against the structure on which the magnetic orders were first compared, the lowest one's relaxation strains the crystal by up to 2.6% and shifts atoms by up to 0.48 Å.", "Without a U, the gap in r²SCAN of a compound with moments on an open d shell can be several times too narrow.", "The ground state leaves out spin–orbit coupling, which is strong on Ru, and can change or remove the moments, and with them the order and any gap."]}, "run_times": {"this_calculation": ["r²SCAN single point with force-theorem magnetic anisotropy, stopped by an error (16 atoms, 120 k-points, spin-polarised): 1.7 min on 16 vCPUs (AMD EPYC).", "r²SCAN single point (16 atoms, 120 k-points, spin-polarised): 52 s on 16 vCPUs (AMD EPYC).", "pymatgen, Ewald sums of magnetic dipoles: 1 s on 4 vCPUs (Intel Xeon).", "Together these used 41 vCPU-minutes."]}}